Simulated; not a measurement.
{"formula": "ZnBe2Se3", "space_group": "Cc", "property": "point defect", "of": {"defect": "interstitial Be"}, "method": {"name": "HSE06 supercell at one k-point, with the atoms held where r²SCAN left them after a search in PBEsol, and corrected for its size", "program": "VASP 6.6.1, with our DFT code for the band gap and the permittivities, and pydefect 0.10.1 for the correction", "known_error": "This sort of defect wasn't checked systematically, but donors' levels deeper than 0.1 eV were 0.3 eV from measured ones on average, and anion vacancies' 0.5 eV."}, "notes": ["Charges from +2 to −4 were calculated, in a supercell of 48 atoms whose images lie 9.9 Å apart. There, at one mean-value k-point, away from Γ, VASP relaxed 15 defect structures with PBEsol, and then, with r²SCAN, the best at each charge that the defect held. A relaxation stops, often at its first step in the second functional, once it is predicted to gain under 4 meV more in the first or 8 meV in the second, and that gain is counted. One that runs out of steps may have up to 50 meV left. The size correction (after Kumagai and Oba) uses a static permittivity of 8.2 to 8.3 by axis.", "VASP then ran HSE06 on six of the defect's structures and on the perfect cell, with the atoms held. Those are the states that were stable in r²SCAN or might become so, and the hybrid hasn't tested any other charge. The valence-band top is the perfect cell's highest level, moved by r²SCAN's step from its k-point to the true top, and the gap of 3.5 eV is HSE06's by our DFT code.", "Each charge's spin was chosen at a k-point that splits degenerate levels, and in PBEsol unless another came close there, so a higher one may be the true one. Only its likeliest places were calculated, so a lower one may have been missed. Only the nearest neighbours are listed, so longer bonds may be left out.", "The remaining notes are on the crystal's structure and ground state.", "The gap in r²SCAN is typically 20 to 30% too narrow, by our tests."], "caution": "Some of these results are doubtful; see the notes after them.", "values": {"host_band_gap_eV": 3.53, "stable_charges": null, "transition_levels": [{"charges": "+2/+1", "above_valence_band_eV": 2.55, "below_conduction_band_eV": 0.98}, {"charges": "+1/-1", "above_valence_band_eV": null, "below_conduction_band_eV": null}, {"charges": "-1/-2", "above_valence_band_eV": 2.81, "below_conduction_band_eV": 0.73}]}, "structure": {"cell": {"a": 6.517, "b": 11.322, "c": 6.505, "beta": 109.1}, "sites": [["Zn", "4a", 0, 0.0863, 0], ["Be", "4a", -0.0002, 0.4167, 0.0014], ["Be", "4a", 0.002, 0.2543, 0.502], ["Se", "4a", 0.1047, 0.4183, 0.3682], ["Se", "4a", 0.1349, 0.2621, 0.8701], ["Se", "4a", 0.1394, 0.0951, 0.3934]], "relaxed_in": "r²SCAN", "starting_structure": "a calculated one from the Alexandria database"}, "ground_state": {"method": "r²SCAN", "program": "our DFT code", "energy_above_hull_meV_per_atom": 14, "magnetic_order": "none"}, "notes_on_the_results": {"notes": ["At a charge of 0 it was run only without spin, between two states that have spin. So a lower state there may have been missed, and the level that skips it isn't settled.", "As the Fermi level rises through the gap, the defect's charge seems to go from +2 to +1, then −1, then −2. (+2/+1) lies 2.55 eV above the valence-band top and 0.98 eV below the conduction-band bottom. (+1/−1) isn't settled, and came out 2.69 eV above the valence-band top and 0.84 eV below the conduction-band bottom. It takes more than one electron at once, but there the charge 0 lies 0.02 eV higher, so near that a negative U isn't shown. (−1/−2) lies 2.81 eV above the valence-band top and 0.73 eV below the conduction-band bottom.", "Counting from the valence-band top, the study from r²SCAN's energies, in the same gap, has (+2/+1) at 2.47 eV; (+1/−1) at 2.69 eV; (−1/−2) at 2.77 eV.", "At a charge of +2, it has 4 Se at 2.24 to 2.30 Å. At a charge of +1, with one unpaired electron and 51% of the atoms' spin on one Be, it has 3 Se at 2.20 to 2.27 Å, 2 Zn at 2.37 to 2.44 Å and 1 Be at 2.39 Å. At a charge of −1, with one unpaired electron and 53% of the atoms' spin on one Be and one Zn, it has 1 Be at 2.06 Å, 2 Se at 2.11 to 2.33 Å and 2 Zn at 2.35 to 2.64 Å, and one Zn atom has moved 1.5 Å towards it. At a charge of −2, it has 2 Be at 2.09 to 2.27 Å, 2 Se at 2.11 to 2.32 Å and 2 Zn at 2.22 to 2.36 Å, and 2 Zn atoms have moved 1.2 to 1.4 Å towards it.", "At a charge of −1 or −2 the defect has more electrons than its kind usually holds. The extra electrons may be trapped on the host's atoms beside it, and no run shows whether they would be lower if trapped far away.", "HSE06 often makes so wide a gap too narrow, by a few tenths of an eV or, in the widest, by over 2 eV, so levels may lie further from one edge or both than is given, and one just inside the true gap may be missed."]}, "run_times": {"this_property": ["Our DFT code, r²SCAN single point (12 atoms, 36 k-points): 9 s on 4 vCPUs (Intel Xeon 6975P-C).", "Our DFT code, HSE06 single point with band energies (12 atoms, 3×3×3 k-mesh, bands at 3 k-points): 64 s on 16 vCPUs (Intel Xeon Platinum 8488C).", "Our DFT code, r²SCAN single point with band energies (12 atoms, 100 k-points, bands at 4 k-points): 15 s on 4 vCPUs (AMD EPYC 9R14).", "Our DFT code, r²SCAN DFPT Γ-point phonons, permittivity and Born charges with their ground state (12 atoms, 36 k-points, further k-points of its own for the field's response): 31 s on 16 vCPUs (AMD EPYC).", "pydefect, finite-size charge corrections, 24 runs: 2 to 3 s each on 4 vCPUs, summing to 49 s.", "Its runs, timed or not, include those on the perfect crystal, and the semilocal search for the defect's structures."]}}